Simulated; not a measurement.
{"formula": "YHf2Ga9", "space_group": "P4/mmm", "property": "electric field gradients and quadrupole couplings", "method": {"name": "r²SCAN", "program": "dft", "known_error": "In our tests on 74 crystals, 83 quadrupole couplings of various elements lay typically 10% from the measured ones, and within 25% four times in five, though small ones can be far off."}, "notes": ["The gradients are for atoms at rest. Vzz is the tensor's principal value of largest size. A coupling is the size of eQVzz/h, for the isotope's tabulated quadrupole moment Q (Stone, IAEA, INDC(NDS)-0833, 2021). A site's number counts its element's sites in the structure's order.", "Spin–orbit coupling is left out, which can move the gradients at and beside Hf. In our tests it moved some heavy elements' by next to nothing, and Bi's in Bi₂Se₃ by over half."], "caution": "Some of these results are doubtful; see the notes after them.", "values": {"sites": {"Y": {"Vzz_1e21_V_per_m2": 3.13, "asymmetry": 0.0}, "Hf": {"Vzz_1e21_V_per_m2": -4.9, "asymmetry": 0.0, "isotope": "177Hf", "quadrupole_coupling_size_MHz": 399, "highest_NQR_line_MHz": 85.6}, "Ga1": {"Vzz_1e21_V_per_m2": 7.61, "asymmetry": 0.0, "Vzz_axis": "along c", "isotope": "69Ga", "quadrupole_coupling_size_MHz": 31.5, "highest_NQR_line_MHz": 15.7}, "Ga2": {"Vzz_1e21_V_per_m2": 8.83, "asymmetry": 0.02, "Vzz_axis": "at right angles to c", "isotope": "69Ga", "quadrupole_coupling_size_MHz": 36.5, "highest_NQR_line_MHz": 18.3}, "Ga3": {"Vzz_1e21_V_per_m2": 7.63, "asymmetry": 0.0, "Vzz_axis": "along c", "isotope": "69Ga", "quadrupole_coupling_size_MHz": 31.6, "highest_NQR_line_MHz": 15.8}, "Ga4": {"Vzz_1e21_V_per_m2": 7.46, "asymmetry": 0.04, "Vzz_axis": "at right angles to c", "isotope": "69Ga", "quadrupole_coupling_size_MHz": 30.9, "highest_NQR_line_MHz": 15.4}}}, "structure": {"cell": {"a": 4.131, "c": 12.32}, "sites": [["Y", "1a", 0, 0, 0], ["Hf", "2g", 0, 0, 0.3394], ["Ga", "1c", 0.5, 0.5, 0], ["Ga", "2e", 0, 0.5, 0.5], ["Ga", "2h", 0.5, 0.5, 0.335], ["Ga", "4i", 0, 0.5, 0.1751]], "relaxed_in": "r²SCAN", "starting_structure": "a calculated one from the Alexandria database"}, "ground_state": {"method": "r²SCAN", "program": "dft", "energy_above_hull_meV_per_atom": 43, "magnetic_order": "none"}, "notes_on_the_results": {"notes": ["By Löwdin's projections, Ga1's p orbital along the axis of Vzz holds 0.55 electrons, and the two across it 0.72 each on average; Ga2's p orbital along the axis of Vzz holds 0.57 electrons, and the two across it 0.76 each on average; Ga3's p orbital along the axis of Vzz holds 0.58 electrons, and the two across it 0.75 each on average. These counts move charge from anions to cations, so they compare only between sites with like neighbours, and to about 0.03 electron. In our tests an imbalance of under 0.2 electron followed the gradient poorly.", "At Y and Hf, a coarser mesh of k-points may change the gradient by up to a quarter, or by 0.04 × 10²¹ V/m² where it is small."]}, "run_times": {"this_property": ["r²SCAN single point with electric field gradients (12 atoms, 968 k-points): 8 s on 16 vCPUs (AMD EPYC).", "r²SCAN single point with electric field gradients (12 atoms, 432 k-points): 28 s on 4 vCPUs (AMD EPYC).", "r²SCAN single point (12 atoms, 432 k-points): 36 s on 4 vCPUs (AMD EPYC).", "Together these used 6.4 vCPU-minutes."]}}